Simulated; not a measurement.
{"formula": "Sb2S3", "space_group": "C2/m", "property": "point defect", "of": {"defect": "P on S's site", "site": ["S", "4i", 0.1509, 0, 0.1715]}, "method": {"name": "HSE06 supercell at one k-point, with the atoms held where r²SCAN+rVV10 left them after a search in PBEsol, and corrected for its size", "program": "VASP 6.6.1, with our DFT code for the band gap and the permittivities, and pydefect 0.10.1 for the correction", "known_error": "Only two deep acceptors' levels were checked, which were 0.06 and 0.13 eV deeper than measured."}, "notes": ["Only the nearest neighbours are listed, so longer bonds may be left out.", "The remaining notes are on the crystal's structure and ground state.", "The gap in r²SCAN+rVV10 is typically 20 to 30% too narrow, by our tests."], "caution": "The crystal's structure or ground state is in some doubt; see the notes after the results.", "structure": {"cell": {"a": 14.374, "b": 3.793, "c": 9.482, "beta": 97.82}, "sites": [["Sb", "4i", 0.0068, 0, 0.2928], ["Sb", "4i", 0.2461, 0, 0.6832], ["S", "4i", 0.1509, 0, 0.1715], ["S", "4i", 0.3533, 0, 0.5034], ["S", "4i", 0.4301, 0, 0.1468]], "relaxed_in": "r²SCAN+rVV10", "starting_structure": "a guess, made by putting other elements into another crystal's structure, and relaxing or resizing it with learned potentials"}, "values": {"host_band_gap_eV": 1.76, "stable_charges": [1, -1], "transition_levels": [{"charges": "+1/-1", "above_valence_band_eV": 0.51, "below_conduction_band_eV": 1.26}]}, "ground_state": {"method": "r²SCAN+rVV10", "program": "our DFT code", "energy_above_hull_meV_per_atom": 41, "magnetic_order": "none"}, "notes_on_the_results": {"notes": ["Charges from +1 to −1 were calculated, in a supercell of 50 atoms whose images lie 9.5 Å apart. There, at one mean-value k-point, away from Γ, VASP relaxed twelve defect structures with PBEsol, and then, with r²SCAN+rVV10, the best at each charge that the defect held. A relaxation stops, often at its first step in the second functional, once it is predicted to gain under 4 meV more in the first or 8 meV in the second, and that gain is counted. One that runs out of steps may have up to 50 meV left. The size correction (after Kumagai and Oba) uses a static permittivity of 7 to 92 by axis. Of three sites it is on the one that is lowest at a charge of −1, by 0.09 and 0.42 eV in PBEsol. Its other charges were started only there, and on another site its levels may differ.", "VASP then ran HSE06 on three of the defect's structures and on the perfect cell, with the atoms held. Those are the states that were stable in r²SCAN or might become so, and the hybrid hasn't tested any other charge. The valence-band top is the perfect cell's highest level, moved by r²SCAN's step from its k-point to the true top, and the gap of 1.8 eV is HSE06's by our DFT code. These values leave out spin–orbit coupling, which narrows the ground state's gap by 0.04 eV.", "As the Fermi level rises through the gap, the defect's charge goes from +1 to −1. (+1/−1) lies 0.51 eV above the valence-band top and 1.26 eV below the conduction-band bottom. It takes more than one electron at once (negative U), and there the charge 0 lies 0.30 eV higher.", "Counting from the valence-band top, the study from r²SCAN+rVV10's energies, in the same gap, has (+1/−1) at 0.41 eV.", "At a charge of −1, it has 3 Sb at 2.54 to 2.57 Å, where S had 3 Sb at 2.50 to 2.67 Å. At a charge of +1, it has 1 S at 2.17 Å and 3 Sb at 2.56 to 2.73 Å, where S had 3 Sb at 2.50 to 2.67 Å, and lies 0.7 Å off the site, and one S atom has moved 0.8 Å towards the defect's site.", "The remaining notes are on the crystal's structure and ground state.", "Started from a learned potential's guess instead, DFT relaxes the crystal into another form, with space group C2/m and 24.91 Å³ per atom, which is 13 meV per atom lower.", "The crystal lies 41 meV per atom above another structure of this formula, one from the Materials Project in space group Pnma."]}, "run_times": {"this_property": ["Our DFT code, r²SCAN single point, 2 runs (10 atoms): 8 s (40 k-points) and 14 s (144 k-points) on 4 vCPUs (AMD EPYC).", "Our DFT code, r²SCAN single point with band energies (10 atoms, 40 k-points, bands at 98 k-points): 8 s on 16 vCPUs (AMD EPYC).", "Our DFT code, r²SCAN single point with band energies, 4 runs (10 atoms): from 8 s (40 k-points, bands at 10 k-points) to 21 s (80 k-points, bands at 4 k-points) on 4 vCPUs (AMD EPYC), summing to 55 s.", "Our DFT code, HSE06 single point with band energies (10 atoms, 60 k-points, bands at 6 k-points): 2.8 min on 16 vCPUs (AMD EPYC).", "Our DFT code, r²SCAN DFPT Γ-point phonons, permittivity and Born charges with their ground state (10 atoms, 108 k-points, further k-points of its own for the field's response): 50 s on 16 vCPUs (AMD EPYC).", "Our DFT code, r²SCAN DFPT Γ-point phonons with their ground state (10 atoms, 432 k-points): 79 s on 16 vCPUs (AMD EPYC).", "pydefect, finite-size charge corrections, 14 runs: 3 to 4 s each on 4 vCPUs (AMD EPYC), summing to 49 s.", "Its runs, timed or not, include those on the perfect crystal, and the semilocal search for the defect's structures."]}}